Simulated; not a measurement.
{"formula": "Sr2Si5N8", "space_group": "Pmn2_1", "property": "Seebeck coefficient against doping and temperature", "of": {"carriers": "electrons"}, "method": {"name": "Boltzmann equation at a constant relaxation time, on r²SCAN's bands with spin–orbit coupling", "program": "The DFT code and BoltzTraP2 26.3.1", "known_error": "In our only tests with gaps over 1 eV in r²SCAN, on three oxides and TiCoSb, whose gaps reach 2.2 eV, it fell short of all 14 measured coefficients, typically by a third. Our checks add no k-points between the lines that a note describes, so a value can occasionally be off by several times what they show, above all where many bands cross near an edge, as in a supercell."}, "notes": ["Each mass is that of one parabolic band with as many electrons and the same conductivity or Seebeck coefficient.", "The values without an axis are for grains of all orientations side by side.", "While one sign of carrier conducts, the coefficient depends on how the relaxation time changes with energy, and not on its length. The second set of values has scattering in proportion to the density of states, which in doped crystals missed measurements by more, nearly always falling short, and sometimes had the wrong sign.", "The highest power factor is sought among the dopings of 10¹⁷ to 10²¹ per cm³ that give the coefficient the carriers' own sign, and leave the Fermi level within 0.5 eV of the gap.", "Doping only moves the Fermi level in the static crystal's bands, which is crude at 10²¹ per cm³. Phonon drag and polarons are left out, and whether the crystal can be so doped or so heated isn't calculated.", "The remaining notes are on the crystal's structure and ground state.", "The gap in r²SCAN is typically 20 to 30% too narrow, by our tests."], "values": {"net_doping_per_cm3": [1e+18, 1e+19, 1e+20, 1e+21], "seebeck_coefficient_microvolt_per_K": {"300 K": [-613, -416, -228, -74], "600 K": [-704, -505, -309, -128], "900 K": [-748, -550, -353, -162]}, "seebeck_coefficient_with_scattering_by_density_of_states_microvolt_per_K": {"300 K": [-523, -328, -160, -47], "600 K": [-641, -443, -252, -85], "900 K": [-698, -500, -304, -122]}, "seebeck_coefficient_by_axis_microvolt_per_K": {"a": {"300 K": [-612, -416, -229, -78], "600 K": [-708, -509, -313, -131], "900 K": [-753, -555, -357, -166]}, "b": {"300 K": [-585, -388, -198, -35], "600 K": [-671, -472, -277, -112], "900 K": [-730, -532, -335, -158]}, "c": {"300 K": [-619, -422, -232, -76], "600 K": [-707, -508, -312, -128], "900 K": [-749, -550, -352, -160]}}, "conductivity_over_relaxation_time_1e18_per_ohm_m_s": {"300 K": [0.024, 0.24, 2.3, 20], "600 K": [0.02, 0.2, 2.0, 18], "900 K": [0.017, 0.17, 1.7, 15]}, "conductivity_over_relaxation_time_by_axis_1e18_per_ohm_m_s": {"a": {"300 K": [0.021, 0.2, 2.0, 18], "600 K": [0.018, 0.18, 1.8, 16], "900 K": [0.016, 0.16, 1.5, 14]}, "b": {"300 K": [0.0085, 0.085, 0.78, 4.1], "600 K": [0.0056, 0.056, 0.54, 3.8], "900 K": [0.0042, 0.042, 0.41, 3.3]}, "c": {"300 K": [0.042, 0.42, 4.1, 37], "600 K": [0.037, 0.37, 3.7, 33], "900 K": [0.032, 0.32, 3.2, 28]}}, "fermi_level_above_the_conduction_band_bottom_eV": {"300 K": [-0.11, -0.05, 0.02, 0.13], "600 K": [-0.29, -0.17, -0.05, 0.11], "900 K": [-0.49, -0.31, -0.13, 0.08]}, "conductivity_mass_in_electron_masses": {"300 K": [1.2, 1.2, 1.2, 1.4], "600 K": [1.4, 1.4, 1.4, 1.6], "900 K": [1.6, 1.6, 1.7, 1.8]}, "seebeck_mass_in_electron_masses": {"300 K": [2.5, 2.5, 2.6, 2.6], "600 K": [2.5, 2.5, 2.5, 2.4], "900 K": [2.4, 2.4, 2.4, 2.3]}, "highest_power_factor_over_relaxation_time_1e10_W_per_m_K2_s": {"300 K": 14, "600 K": 31, "900 K": 40}, "doping_at_that_power_factor_per_cm3": {"300 K": 3e+20, "600 K": 6e+20, "900 K": 8e+20}, "seebeck_coefficient_at_that_power_factor_microvolt_per_K": {"300 K": -146, "600 K": -164, "900 K": -177}, "gap_of_these_bands_eV": 3.73}, "structure": {"cell": {"a": 5.707, "b": 6.834, "c": 9.331}, "sites": [["Sr", "2a", 0, 0.117, 0], ["Sr", "2a", 0, 0.1285, 0.3682], ["Si", "2a", 0, 0.5801, 0.9071], ["Si", "2a", 0, 0.5982, 0.4663], ["Si", "2a", 0, 0.9453, 0.6907], ["Si", "4b", 0.2482, 0.6672, 0.1854], ["N", "2a", 0, 0.414, 0.5951], ["N", "2a", 0, 0.5746, 0.0965], ["N", "2a", 0, 0.8093, 0.8462], ["N", "2a", 0, 0.8255, 0.5299], ["N", "4b", 0.2473, 0.0872, 0.6964], ["N", "4b", 0.2494, 0.5559, 0.3573]], "relaxed_in": "r²SCAN", "starting_structure": "a calculated one from the Materials Project"}, "ground_state": {"method": "r²SCAN", "program": "dft", "energy_above_hull_meV_per_atom": 0, "magnetic_order": "none"}, "notes_on_the_results": {"notes": ["The bands have a gap of 3.73 eV, against a gap of 3.73 eV without spin–orbit coupling.", "Within 0.3 eV of their bottom, the conduction bands have minima at the zone-boundary point k = (0, 0.5, 0) (one valley), at Γ (one valley, 0.01 eV higher), at Γ (one valley, 0.03 eV higher), at a point near k = (0, 0.3, 0) (2 valleys, with one spin, 0.07 eV higher) and further off at other points. Here k is in the reciprocal axes of the conventional cell. Valleys with a barrier of under 15 meV between them count as one. Where the coupling parts the spins, a valley that is named for a point may lie beside it. Where two bands cross, the interpolation can make the crossing look like a valley.", "The sums count the calculated bands' states within 1.2 eV of the band edges, with BoltzTraP2's limit on the Fermi function's argument (fd._FD_XMAX) set to 60. For the second set, our script finds the mean squared velocity at each energy in bins of 0.005 meV, on up to eight randomly shifted k-meshes.", "BoltzTraP2 interpolated the bands from 379 k-points that symmetry leaves distinct, and misses further points near the edges by about 1 meV. The crystal's lattice planes lie up to 9.3 Å apart, so each k-point near a band edge was put on a line of 12 across the zone, at right angles to those planes. As a check, the sums were repeated with lines of half as many, and with a Fourier series that is smoother from one line to the next, each time with other random shifts. That changes the given tables of Seebeck coefficients and conductivities by 4% or less, with a coefficient's size taken as at least 86 μV/K and at most 500."]}, "run_times": {"this_property": ["r²SCAN+SOC single point with band energies, 5 runs (30 atoms, 36 k-points): from 27 s (bands at 18 k-points) to 9.3 min (bands at 134 k-points) on 16 vCPUs, summing to 19 min.", "BoltzTraP2, band interpolation and Boltzmann transport, 3 runs (30 atoms, 28 bands): from 35 s (379 irreducible k-points) to 45 s (230 irreducible k-points) on 4 vCPUs (AMD EPYC), summing to 1.9 min.", "BoltzTraP2, band interpolation and search for valleys (30 atoms, 28 bands, 118 irreducible k-points): 4 s on 4 vCPUs (AMD EPYC).", "Together these used 5.1 vCPU-hours."]}}